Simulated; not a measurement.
{"formula": "Ba2FeSbO6", "space_group": "Fm-3m", "property": "electronic permittivity and Born charges", "method": {"name": "HSE06 perturbation theory, with the ions held, on the structure from r²SCAN+U (U = 2.5 eV on Fe), in its magnetic order and averaged over that order's domains", "program": "dft", "known_error": "In our tests of HSE06 on 15 magnetic insulators, beside four in which it gave no value or didn't finish, the electronic permittivity was typically 6% from the measured one, and no crystal's mean error was much over 10%, except in two compounds of Eu, whose values were 20 and 51% too high."}, "notes": ["The indices and the reflectance, at normal incidence, hold well below the gap and above the vibrations, and the polarisability is by Clausius and Mossotti's relation.", "Tensors have x along a and y in the plane of a and b, and a Born tensor is that of the atom at its site's listed position, with a row for each direction of the field.", "The structure's stability wasn't tested in HSE06.", "The values leave out spin–orbit coupling.", "The remaining notes are on the crystal's structure and ground state.", "In our tests on oxides, the gap in r²SCAN with a U missed measured ones by 0.5 eV on average, and was about as often too wide as too narrow.", "r²SCAN+U can choose the wrong magnetic order, or give one to a crystal that really has none."], "values": {"electronic_permittivity": 4.65, "refractive_index": 2.16, "principal_refractive_indices": [2.156, 2.156, 2.156], "birefringence": 0.0, "reflectance_below_the_gap": 0.134, "electronic_polarisability_Å3_per_formula_unit": 17.5, "electronic_permittivity_tensor": [[4.65, 0, 0], [0, 4.65, 0], [0, 0, 4.65]], "born_charges_e": [{"site": "Ba", "mean": 2.76}, {"site": "Fe", "mean": 4.49}, {"site": "Sb", "mean": 5.57}, {"site": "O", "mean": -2.59, "tensor": [[-3.79, 0, 0], [0, -2.0, 0], [0, 0, -2.0]]}]}, "structure": {"cell": {"a": 8.111}, "sites": [["Ba", "8c", 0.25, 0.25, 0.25], ["Fe", "4a", 0, 0, 0], ["Sb", "4b", 0.5, 0.5, 0.5], ["O", "24e", 0.253, 0, 0]], "relaxed_in": "r²SCAN+U (U = 2.5 eV on Fe)", "starting_structure": "a calculated one from the Alexandria database"}, "ground_state": {"method": "r²SCAN+U", "program": "dft", "energy_above_hull_meV_per_atom": 0, "magnetic_order": "antiferromagnetic"}, "run_times": {"this_property": ["HSE06 single point (20 atoms, 3×3×3 k-mesh, spin-polarised): 16 s on 16 vCPUs (AMD EPYC).", "HSE06 DFPT permittivity and Born charges with their ground state (20 atoms, 3×3×3 k-mesh, further k-points of its own for the field's response, spin-polarised): 5.2 min on 32 vCPUs (Intel Xeon).", "Together these used 2.9 vCPU-hours."]}}